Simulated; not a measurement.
{"formula": "MgCoGe", "space_group": "Pnma", "property": "Bader charges", "method": {"name": "r²SCAN, with Bader's analysis of the density", "program": "our DFT code", "known_error": "In our tests on over 100 crystals, our DFT code's and VASP's mean charges of an element differed by 0.01 e in the median, and by about 0.3 e at most, in perchlorates, where our DFT code's match a calculation with all the electrons."}, "notes": ["A Bader charge is not an oxidation state: in a salt it's usually smaller, and in an alloy it also counts how the atoms share the space.", "Our own script averages the atoms' charges, and gives any maximum of the density on a bond between two like atoms of a non-metal or metalloid to those atoms.", "Electrons between the atoms, as in an electride, count as an atom's unless the density has a maximum there.", "The remaining notes are on the crystal's structure and ground state.", "r²SCAN puts the magnetic metals Cr, Fe and Co too low in energy beside many of their compounds, so one that has been made can seem unstable, most of all where that element is among its competing phases.", "r²SCAN can give a metal moments that are too large, or that the real one lacks, and can choose the wrong order."], "caution": "The crystal's structure or ground state is in some doubt; see the notes after the results.", "structure": {"cell": {"a": 6.536, "b": 3.974, "c": 6.825}, "sites": [["Mg", "4c", 0.0019, 0.25, 0.1802], ["Co", "4c", 0.3561, 0.25, 0.9514], ["Ge", "4c", 0.2088, 0.25, 0.625]], "relaxed_in": "r²SCAN", "starting_structure": "a calculated one from the Open Quantum Materials Database"}, "values": {"mean_charges_e": {"Mg": 1.61, "Co": -0.59, "Ge": -1.02}, "mean_basin_volumes_Å3": {"Mg": 5.8, "Co": 16.1, "Ge": 22.4}}, "ground_state": {"method": "r²SCAN", "program": "our DFT code", "energy_above_hull_meV_per_atom": 16, "magnetic_order": "antiferromagnetic"}, "notes_on_the_results": {"notes": ["The remaining notes are on the crystal's structure and ground state.", "The crystal lies 16 meV per atom above another structure of this formula, one from the Materials Project in space group P4/nmm.", "In its magnetic order, a distortion strains the crystal by up to 0.2%, which is averaged out in the structure that is given."]}, "run_times": {"this_property": ["Our DFT code, r²SCAN single point with Bader charges (24 atoms, 256 k-points, spin-polarised): 2.5 min on 16 vCPUs (Intel Xeon)."]}}